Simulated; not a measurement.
{"formula": "Y2RhAu", "space_group": "Amm2", "property": "relaxed structure and formation energy", "method": {"name": "r²SCAN", "program": "our DFT code", "known_error": "On alloys and other crystals with few anions or none in our tests, it missed measured formation enthalpies by 0.05 eV per atom and volumes by 1.5% on average. Its competing phases and elements may have used any of our builds. Put on one zero, their energies agreed within 0.13 meV per atom in nine of ten, but about one magnetic run in fifty ended in another state."}, "notes": ["A learned potential took the relaxation's first steps, and DFT finished it. No distortion of lower symmetry was looked for, except any that an order of spins or orbitals brings, so the crystal may be unstable against one.", "The values with spin–orbit coupling rest on a further run, with no atom moved. All the others leave it out. In our tests on six compounds, our DFT code and VASP differed by 0.01 eV per atom on average in the coupling's effect on the formation energy.", "The hull is built from a list of measured and predicted phases of these elements, in the same method. Most of those were relaxed by a learned potential and then loosely by DFT, which in a few left the potential's cell as it was.", "In our tests the cohesive energies of 22 transition metals missed by 0.4 eV per atom on average, and a compound carries its elements' errors in proportion.", "The states at the Fermi level are averaged over about 0.1 eV.", "A label such as Y1 counts that element's sites, in the structure's order.", "The formation energy is relative to hcp Y (ferromagnetic in r²SCAN, unlike the real metal; the moments lower that metal by about 40 meV per Y atom), fcc Rh and fcc Au."], "structure": {"cell": {"a": 4.508, "b": 3.786, "c": 10.51}, "sites": [["Y", "2a", 0, 0, 0], ["Y", "2b", 0.5, 0, 0.2794], ["Rh", "2a", 0, 0, 0.7325], ["Au", "2b", 0.5, 0, 0.5603]], "relaxed_in": "r²SCAN", "before_relaxation": {"source": "a calculated one from the Alexandria database", "space_group": "Amm2", "cell": {"a": 4.617, "b": 3.721, "c": 10.595}, "sites": [["Y", "2a", 0, 0, 0], ["Y", "2b", 0.5, 0, 0.2795], ["Rh", "2a", 0, 0, 0.732], ["Au", "2b", 0.5, 0, 0.5586]]}}, "values": {"formation_energy_eV_per_atom": -0.893, "energy_above_hull_meV_per_atom": 22, "cohesive_energy_eV_per_atom": 5.17, "band_gap_eV": 0.0, "states_at_fermi_level_per_eV_per_atom": 0.61, "unenhanced_sommerfeld_coefficient_mJ_per_K2_per_mol_of_atoms": 1.45, "density_g_per_cm3": 8.85, "volume_Å3_per_atom": 22.42, "magnetic_order": "none", "formation_energy_with_spin_orbit_eV_per_atom": -0.911, "band_gap_with_spin_orbit_eV": 0.0, "states_at_fermi_level_with_spin_orbit_per_eV_per_atom": 0.63, "dimensions_of_bonding": 3, "is_polar": true, "nearest_neighbours_Å": {"Y–Rh": 2.81, "Rh–Au": 2.89, "Y–Au": 2.95}, "neighbours": {"Y1": "3 Rh (1 at 2.81 and 2 at 3.09 Å) and 4 Au at 3.01 Å", "Y2": "3 Au (1 at 2.95 and 2 at 2.98 Å) and 4 Rh at 2.98 Å", "Rh": "7 Y (1 at 2.81, 4 at 2.98 and 2 at 3.09 Å) and 2 Au at 2.89 Å", "Au": "2 Rh at 2.89 Å and 7 Y (1 at 2.95, 2 at 2.98 and 4 at 3.01 Å)"}, "shortest_distances_of_other_pairs_Å": {"Y–Y": 3.7, "Rh–Rh": 3.79, "Au–Au": 3.79}, "lowest_mixture_of_other_formulas": [{"formula": "YAu", "space_group": "Cmcm", "share_of_atoms": 0.5, "formation_energy_eV_per_atom": -0.957, "structure_is_from": "the Materials Project"}, {"formula": "YRh", "space_group": "Pm-3m", "share_of_atoms": 0.5, "formation_energy_eV_per_atom": -0.874, "structure_is_from": "the Materials Project"}], "energy_above_that_mixture_meV_per_atom": 22}, "notes_on_the_results": {"notes": ["Another structure of this formula, one built by analogy in space group Fm-3m, lies 31 meV per atom above the crystal.", "No lower state came from starting with parallel or opposed spins."]}, "run_times": {"relaxation_and_ground_state": ["The learned potential PET-MAD, first guess at the structure, which DFT may not use (4 atoms): 12 s on 4 vCPUs (Intel Xeon).", "Our DFT code, r²SCAN single point, 11 runs: from 9 s (4 atoms, 120 k-points, spin-polarised) to 36 s (8 atoms, 192 k-points, spin-polarised, light settings) on 4 vCPUs (AMD EPYC), summing to 3.5 min.", "Our DFT code, r²SCAN relaxation (4 atoms, 420 k-points, 6 steps): 21 s on 4 vCPUs (AMD EPYC).", "Our DFT code, r²SCAN relaxation (4 atoms, 2,352 k-points, 6 steps): 26 s on 16 vCPUs (AMD EPYC).", "Our DFT code, r²SCAN single point with band energies (4 atoms, 480 k-points, bands at 418 k-points): 23 s on 4 vCPUs (AMD EPYC).", "Our DFT code, r²SCAN single point with density of states (4 atoms, 1,944 k-points): 15 s on 16 vCPUs (AMD EPYC).", "Our DFT code, r²SCAN+SOC single point with density of states (4 atoms, 1,944 k-points): 33 s on 16 vCPUs (AMD EPYC).", "Together these used 38 vCPU-minutes."]}}